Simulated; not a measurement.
{"formula": "Ti2O3", "space_group": "Immm", "property": "band gap and magnetic moments under pressure", "method": {"name": "r²SCAN+U (U = 1.4 eV on Ti), from cells of slightly less and more volume with the shape and atoms relaxed, at 0 K", "program": "dft", "known_error": "In our tests of r²SCAN on nine mostly stiff crystals without moments, the gap's dE/d ln V was on average 1.0 eV from the measured one and its dE/dP 7 meV per GPa, though a soft crystal's error per GPa can be many times that, and those tests say nothing of a magnet's slopes."}, "notes": ["The remaining notes are on the crystal's structure and ground state.", "r²SCAN+U can choose the wrong magnetic order, or give one to a crystal that really has none.", "A U can give moments to a compound with one d electron that really has none, as it does the metal SrVO₃, and VO₂, whose ions really pair."], "structure": {"cell": {"a": 3.062, "b": 3.835, "c": 9.599}, "sites": [["Ti", "4i", 0, 0, 0.147], ["O", "2b", 0, 0.5, 0.5], ["O", "4j", 0.5, 0, 0.3042]], "relaxed_in": "r²SCAN+U (U = 1.4 eV on Ti)", "starting_structure": "a calculated one from the Open Quantum Materials Database"}, "values": {"gap_slope_with_pressure_meV_per_GPa": -23.1, "gap_slope_with_log_volume_eV": 4.23, "least_direct_gap_slope_with_log_volume_eV": 3.97, "log_moment_slope_with_log_volume": 0.68, "hydrostatic_bulk_modulus_GPa": 183}, "measured": ["Measured on Ti2O3 (R-3c): bulk modulus 207.6 GPa (adiabatic).", "Measured on Ti2O3 (R-3c): bulk modulus 208 GPa.", "Measured on Ti2O3 (α-Al2O3 type, R-3c): bulk modulus 207.29 GPa (300 K, adiabatic, Hill average of single-crystal constants, ultrasonic pulse)."], "ground_state": {"method": "r²SCAN+U", "program": "dft", "energy_above_hull_meV_per_atom": 0, "band_gap_eV": 0.71, "magnetic_order": "antiferromagnetic"}, "notes_on_the_results": {"notes": ["With 2% less and more volume (steps of 0.02 in ln V), and the shape and atoms relaxed, in the same magnetic order, the pressure changes by +3.81 and −3.52 GPa, which is a bulk modulus of 183 GPa. Each 1% of volume changes a by 0.32%, b by 0.22% and c by 0.46%.", "The r²SCAN+U gap changes by −86 meV when squeezed and by +83 meV when stretched, so dE/d ln V is 4.23 eV and dE/dP is −23.1 meV per GPa.", "The least direct gap changes by −81 meV when squeezed and by +78 meV when stretched, so its dE/d ln V is 3.97 eV and its dE/dP is −21.7 meV per GPa.", "The integral of the spin density's size, which is 0.37 μB per atom, changes by −1.38% when squeezed and by +1.33% when stretched, so d ln m/d ln V is 0.68."]}, "run_times": {"this_property": ["r²SCAN+U relaxation in a fixed cell, 6 runs (20 atoms, 168 k-points, spin-polarised): from 19 s (2 steps) to 33 s (4 steps) on 16 vCPUs (AMD EPYC), summing to 2.5 min.", "r²SCAN+U single point with band energies, 3 runs (20 atoms, 168 k-points, bands at 48 k-points, spin-polarised): 15 to 18 s each on 16 vCPUs (AMD EPYC), summing to 50 s.", "Together these used 53 vCPU-minutes."]}}